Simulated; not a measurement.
{"formula": "CuAlTeS", "space_group": "Cc", "property": "effective masses", "method": {"name": "r²SCAN without spin–orbit coupling or phonons, as the bare bands' conductivity masses, averaged over each edge's carriers at 300 K", "program": "The DFT code and BoltzTraP2 26.3.1", "known_error": "In our tests against HSE06 with spin–orbit coupling, r²SCAN's mean masses were 8% off for the electrons of 12 semiconductors and 13% off for the holes of nine, which were mostly too light."}, "notes": ["A carrier's mass is the harmonic mean over directions.", "The distance to the next band is the least at one k-point, among the states within 0.1 eV of the edge.", "Spin–orbit coupling on its heavy atoms can change the masses markedly.", "The remaining notes are on the crystal's structure and ground state.", "r²SCAN puts Cu's and Ag's filled d levels too high, so such a compound's gap is typically 0.6 to 1.1 eV too narrow, and can close."], "structure": {"cell": {"a": 8.003, "b": 8.001, "c": 6.83, "beta": 124.73}, "sites": [["Cu", "4a", 0, 0.1511, 0], ["Al", "4a", 0.0449, 0.3941, 0.4985], ["Te", "4a", 0.148, 0.121, 0.7497], ["S", "4a", 0.15, 0.3788, 0.249]], "relaxed_in": "r²SCAN", "starting_structure": "a calculated one from the Open Quantum Materials Database"}, "values": {"electron_mass_mₑ": 0.32, "electron_masses_by_direction_mₑ": {"at 15° from the normal to the ab plane": 0.31, "at 15° from a": 0.32, "along b": 0.34}, "electron_density_of_states_mass_mₑ": 0.36, "effective_density_of_conduction_states_at_300_K_per_cm3": 5.5e+18, "conduction_bottom_at": "Γ", "distance_to_the_next_conduction_band_eV": 0.0, "hole_mass_mₑ": 0.59, "hole_masses_by_direction_mₑ": {"at 14° from the normal to the bc plane": 0.28, "along b": 0.99, "at 14° from c": 2.2}, "hole_density_of_states_mass_mₑ": 0.77, "effective_density_of_valence_states_at_300_K_per_cm3": 1.7e+19, "valence_top_at": "Γ", "distance_to_the_next_valence_band_eV": 0.17}, "ground_state": {"method": "r²SCAN", "program": "dft", "energy_above_hull_meV_per_atom": 45, "magnetic_order": "none"}, "run_times": {"this_property": ["r²SCAN single point with band energies (8 atoms, 60 k-points, bands at 86 k-points): 34 s on 4 vCPUs (Intel Xeon).", "r²SCAN single point with band energies, 4 runs (8 atoms, 60 k-points): from 11 s (bands at 257 k-points) to 15 s (bands at 320 k-points) on 16 vCPUs (AMD EPYC), summing to 53 s.", "BoltzTraP2, band interpolation and Boltzmann transport (8 atoms, 5 bands, 603 irreducible k-points): 5 s on 4 vCPUs (AMD EPYC).", "Together these used 17 vCPU-minutes."]}}